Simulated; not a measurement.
{"formula": "Ba2Cu2US5", "space_group": "C2/m", "property": "phonon spectrum", "method": {"name": "harmonic phonons by finite displacements in r²SCAN", "program": "The DFT code for the forces and phonopy 4.13 for the interpolation, with our own scripts for the force constants and sums", "known_error": "Our tests against measurement had no spectrum whose electrons changed their state."}, "notes": ["Wavevectors q are in the reciprocal axes of the conventional cell.", "The vibrations are calculated without spin–orbit coupling, which can shift them with such heavy atoms.", "The remaining notes are on the crystal's structure and ground state.", "A partly filled 5f shell has several states in r²SCAN, and a calculation can end in one that is up to 0.1 eV per atom above the lowest, with another gap and another ranking of the magnetic orders.", "The ground state's moments on uranium are the spins alone, without the orbital moments that spin–orbit coupling brings. The real moments on uranium, and their order, may be quite different, or they may vanish.", "r²SCAN puts the filled 5f levels of uranium too high and the empty ones too low, so the real gap may be much wider than r²SCAN's.", "r²SCAN can choose the wrong magnetic order, or give one to a crystal that really has none."], "caution": "Some of these results are doubtful; see the notes after them.", "values": {"has_imaginary_modes": null, "highest_frequency_cm-1": null, "mean_frequency_cm-1": null, "zero_point_energy_meV_per_atom": null, "vibrational_entropy_J_per_K_mol_atoms": null, "isochoric_heat_capacity_J_per_K_mol_atoms": null}, "structure": {"cell": {"a": 13.632, "b": 4.087, "c": 9.367, "beta": 115.99}, "sites": [["Ba", "4i", 0.1765, 0, 0.6991], ["Cu", "4i", 0.4474, 0, 0.7022], ["U", "2a", 0, 0, 0], ["S", "2d", 0, 0.5, 0.5], ["S", "4i", 0.1433, 0, 0.3071], ["S", "4i", 0.3888, 0, 0.0653]], "relaxed_in": "r²SCAN", "starting_structure": "a calculated one from the Materials Project"}, "ground_state": {"method": "r²SCAN", "program": "dft", "energy_above_hull_meV_per_atom": 0, "magnetic_order": "ferromagnetic", "kind_of_order_is_decided_in_this_method": false}, "notes_on_the_results": {"notes": ["The spectrum isn't settled, since shifts of the atoms by about 0.003 Å changed the energy or the moments by more than harmonic forces allow.", "So the following numbers, which the forces give all the same, don't count as values. They may be far off, and show neither that the crystal is stable nor that it would distort. They were found by frozen waves at 6 distinct wavevectors, interpolated by phonopy from a superlattice that is at least 8 Å across. The lowest mode is 39 cm⁻¹ at q = (0, 0, 1/2).", "At Γ the optical modes are at 65, 66, 66, 73, 85, 88, 89, 94, 98, 108, 123, 155, 183, 187, 187, 193, 198, 215, 227, 231, 233, 238, 247, 257, 265, 301 and 337 cm⁻¹. That is without the field of a longitudinal wave, with which the highest is 339 cm⁻¹. The whole spectrum's top is 341 cm⁻¹.", "On the zone's boundary, where a wave doubles the cell, the lowest mode at each point is 39 cm⁻¹ at q = (0, 0, 1/2), 40 cm⁻¹ at q = (1, 0, 0), 47 cm⁻¹ at q = (1, 0, 1/2), 56 cm⁻¹ at q = (1/2, 1/2, 1/2) and 57 cm⁻¹ at q = (1/2, 1/2, 0). The softest has 52% of its kinetic energy on U, 19% on Cu, 18% on S and 11% on Ba, and moves the atoms mostly along b.", "The sums over the zone give a mean frequency of 163 cm⁻¹, a zero-point energy of 30.4 meV per atom, and at 298 K an entropy of 35.4 and a heat capacity of 23.4 J/(K·mol of atoms). The lowest gap in the spectrum runs from 128 to 150 cm⁻¹.", "The remaining notes are on the crystal's structure and ground state.", "The magnetic order is undecided, since the lowest states are too close to rank with confidence.", "The magnetic order is in doubt, since the runs that ranked the orders may have filled the orbitals differently."]}, "run_times": {"this_property": ["r²SCAN single point, 39 runs (spin-polarised): from 3.9 min (10 atoms, 288 k-points) to 17 min (20 atoms, 144 k-points) on 16 vCPUs (AMD EPYC), summing to 6.4 h.", "r²SCAN single point, 51 runs (20 atoms, 144 k-points, spin-polarised): 7.4 to 24 min each on 32 vCPUs, summing to 11 h.", "r²SCAN single point, with its SCF unconverged, 9 runs (20 atoms, 144 k-points, spin-polarised): 14 to 19 min each on 16 vCPUs (AMD EPYC), summing to 2.4 h.", "PBEsol+U single point, 4 runs (10 atoms, spin-polarised): from 10 s (24 k-points, light settings) to 65 s (48 k-points) on 4 vCPUs (AMD EPYC), summing to 2.5 min.", "PBEsol+U single point, 2 runs (10 atoms, spin-polarised): 41 s (48 k-points) and 80 s (192 k-points) on 16 vCPUs (AMD EPYC).", "PBEsol+U search for the lowest filling of the orbitals, 2 runs (10 atoms, spin-polarised, light settings): 17 s (12 k-points) and 4.3 min (16 k-points) on 4 vCPUs (AMD EPYC).", "PBEsol+U relaxation, 3 runs (10 atoms, spin-polarised): from 1.8 min (84 k-points, 5 steps) to 3.2 min (108 k-points, 9 steps) on 16 vCPUs (AMD EPYC), summing to 7.4 min.", "PBEsol+U single point with band energies, 3 runs (10 atoms, 192 k-points, spin-polarised): from 36 s (bands at 15 k-points) to 49 s (bands at 38 k-points) on 16 vCPUs (AMD EPYC), summing to 2.2 min.", "PBEsol+U DFPT permittivity and Born charges with their ground state (10 atoms, 192 k-points, 384-point k-mesh for the field's response in a reduced basis, 960-point k-mesh for the sum of the electric susceptibility, spin-polarised): 9.4 min on 16 vCPUs (AMD EPYC).", "phonopy, phonon spectrum and thermal properties from given force constants (10 atoms): 3 s on 4 vCPUs (Intel Xeon).", "Together these used 508 vCPU-hours."]}}